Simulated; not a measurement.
{"formula": "MnTeSe4", "space_group": "C2/m", "property": "one free layer's structure and bands, and the energy to peel it off the crystal", "method": {"name": "r²SCAN+rVV10", "program": "dft", "known_error": "Layers with moments or a Hubbard U are all but untested against measurement, and in our tests of r²SCAN+rVV10 on others its exfoliation energies lay within the wide scatter of measurements for three crystals and 35% under the one measurement for a fourth, and of gapless layers only graphene has been compared, whose work function it put 0.3 eV too low."}, "notes": ["The layer's values leave out spin–orbit coupling.", "The free layer keeps the order of spins that it has within the crystal, and no other was tried.", "r²SCAN can give a metal moments that the real one lacks, so the layer's may be false, and so may the bands that it has with them.", "The shortest contact between the crystal's layers is Se–Se.", "The layer was relaxed with about 14 Å of vacuum between its images, keeping its symmetry, and wasn't tested for distortions or unstable vibrations. Its cell is converged to about 0.3% by its stress, with any steps made between relaxations in fixed cells.", "The space group and the ground state are the bulk crystal's, as are the sizes of the errors in the later notes, though their warnings about the method hold for the layer too.", "The remaining notes are on the crystal's structure and ground state.", "Without a U, r²SCAN+rVV10 can turn an insulating sulfide or selenide with moments into a metal, as r²SCAN did GaV₄S₈ in our tests, though most such metals had no gap in HSE06 either.", "r²SCAN+rVV10 can give a metal moments that are too large, or that the real one lacks, and can choose the wrong order."], "caution": "Some of these results are doubtful; see the notes after them.", "values": {"exfoliation_energy_meV_per_Å2": 20.0, "exfoliation_energy_meV_per_atom": 82, "exfoliation_energy_from_a_better_stacking_meV_per_Å2": 20.6, "layer_band_gap_eV": 0.0, "layer_work_function_eV": 5.28, "layer_magnetic_order": "ferromagnetic", "layer_net_moment_μB_per_formula_unit": 3.0, "layer_thickness_between_outermost_nuclei_Å": 3.15, "layer_strain_when_freed_percent": {"least": -0.8, "greatest": -0.4}, "layer_spacing_in_the_crystal_Å": 5.98, "shortest_contact_between_layers_Å": 3.65}, "structure": {"free_layer": {"layer_group_in_its_standard_setting": "p2/m11", "cell": {"a": 3.717, "b": 6.517, "gamma": 90.0}, "columns": ["element", "x", "y", "height_Å", "moment_within_its_sphere_μB"], "atoms": [["Mn", 0.0, 0.0, 0.0, 3.29], ["Te", 0.5, 0.5, 0.0, 0.03], ["Se", 0.0, 0.7009, -1.573, -0.06], ["Se", 0.5, 0.1391, -1.455, -0.12], ["Se", 0.5, 0.8609, 1.455, -0.12], ["Se", 0.0, 0.2991, 1.573, -0.06]], "relaxed_in": "r²SCAN+rVV10"}, "bulk_crystal": {"cell": {"a": 12.159, "b": 3.732, "c": 6.569, "beta": 100.35}, "sites": [["Mn", "2a", 0, 0, 0], ["Te", "2d", 0, 0.5, 0.5], ["Se", "4i", 0.1311, 0, 0.342], ["Se", "4i", 0.3789, 0, 0.1]], "relaxed_in": "r²SCAN+rVV10", "starting_structure": "a calculated one from the Open Quantum Materials Database"}}, "ground_state": {"method": "r²SCAN+rVV10", "program": "dft", "energy_above_hull_meV_per_atom": 52, "magnetic_order": "ferromagnetic", "kind_of_order_is_decided_in_this_method": false}, "notes_on_the_results": {"notes": ["By an estimate from runs of rigid layers, the crystal would gain 0.6 meV/Å² by sliding its layers to another stacking.", "The layer's bands touch or nearly do, so in this method any gap is under 0.05 eV.", "The remaining notes are on the crystal's structure and ground state.", "The crystal's relaxation began in space group P-1 with 6 atoms in the primitive cell, and ended within 0.03 Å of the higher symmetry of space group C2/m.", "The magnetic order is undecided, since the lowest states are too close to rank with confidence."]}, "run_times": {"this_property": ["r²SCAN+rVV10 single point, 11 runs (6 atoms, spin-polarised): from 13 s (135 k-points, cell with vacuum) to 62 s (1,485 k-points) on 16 vCPUs (AMD EPYC), summing to 8.3 min.", "r²SCAN+rVV10 relaxation in a fixed cell, 4 runs (6 atoms, 135 k-points, spin-polarised, cell with vacuum): from 14 s (5 steps) to 18 s (4 steps) on 16 vCPUs (AMD EPYC), summing to 64 s.", "r²SCAN+rVV10 single point with band energies, 4 runs (6 atoms, 135 k-points, spin-polarised, cell with vacuum): from 12 s (bands at 11 k-points) to 25 s (bands at 180 k-points) on 16 vCPUs (AMD EPYC), summing to 72 s.", "Together these used 2.8 vCPU-hours."]}}